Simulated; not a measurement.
{"series": "Ru(C2H4)Cl(CO)3* → RuCl(CO)3* + C2H4*, on the clean faces of conductors", "what_changes": "the face", "about": "These values are gathered from the members' own records, and the series may have further members that aren't given here. A pair of members is compared in the methods that have both. The methods disagree on it if two put it in opposite orders, each by more than any stated margin, and it's otherwise too close to tell if one is within that margin. Signs are counted likewise. A percentage is null where the mean size is within the margin. Agreement between methods doesn't show that they're right.", "quantities": [{"quantity": "the reaction's energy, in eV", "methods_and_checks": ["Plane-wave PAW DFT. rev-vdW-DF2 made the structures and vibrations, from starts that learned potentials proposed, and r²SCAN+rVV10, optB88-vdW and RPBE are single points on those structures. optB88-vdW is close kin to rev-vdW-DF2, so their agreement shows little, and RPBE has no dispersion, so it binds large fragments too weakly. A star marks what is adsorbed. Each fragment is alone in its cell on a clean face, where a film that grows is crowded and rough. Energies are electronic, with no zero-point energy unless they say so. Against 9 binding energies of H, O and small molecules on Ru, Rh and Ir, derived from measurements, the mean absolute error was 0.33 eV (29% of the mean size) in rev-vdW-DF2, 0.49 (43%) in r²SCAN+rVV10, 0.33 (29%) in optB88-vdW and 0.29 (25%) in RPBE. In rev-vdW-DF2, all of them were too strong. RPBE's error is mostly that of NH₃ and two alkanes, which it binds too weakly or not at all. In rev-vdW-DF2, 7 differences between them of over 0.2 eV (0.61 on average) were 25% off, and 100% had the right sign. So rev-vdW-DF2 missed our pass mark (0.2 eV and 25%, with differences under 50% off and 85% right in sign). Trends between faces are barely tested. No measured case had a halogen, a precursor or a large ligand, or was on Mo or a compound. In all 26 whole reactions that were checked against tabulated enthalpies (of metal halides, carbonyls and RuO₄), all four methods put the way from the gaseous precursor to the film too far uphill, by a mean 1.6 to 1.9 eV a molecule (47% to 57% of the mean size). Their spread doesn't show this error, and how it's shared among the steps is unknown."], "members": [{"member": "Ru(0001)", "note": "Ru(C2H4)Cl(CO)3* has a ligand that touches its Ru only by another atom than the usual C, which is 2.75 Å away. RuCl(CO)3* has a ligand that touches its Ru only by another atom than the usual C, which is 2.65 Å away.", "rev-vdW-DF2": -0.53, "r²SCAN+rVV10": -0.62, "optB88-vdW": -0.4, "RPBE": -0.38}, {"member": "RuAl(100)", "rev-vdW-DF2": -0.72, "r²SCAN+rVV10": -0.63, "optB88-vdW": -0.64, "RPBE": -0.78}, {"member": "RuAl(110)", "note": "Ru(C2H4)Cl(CO)3* has a ligand that touches its Ru only by another atom than the usual C, which is 2.60 Å away.", "rev-vdW-DF2": -0.31, "r²SCAN+rVV10": -0.35, "optB88-vdW": -0.2, "RPBE": -0.2}], "agreement": {"margin": 0.05, "all methods but RPBE": {"on_each_member's_sign": {"agree": 3, "disagree": 0}, "on_each_pair's_order": {"agree": 2, "disagree": 0, "too_close_to_tell": 1}}, "all methods": {"on_each_member's_sign": {"agree": 3, "disagree": 0}, "on_each_pair's_order": {"agree": 2, "disagree": 0, "too_close_to_tell": 1}}, "r²SCAN+rVV10 against rev-vdW-DF2": {"on_each_member's_sign": {"agree": 3, "disagree": 0}, "on_each_pair's_order": {"agree": 2, "disagree": 0, "too_close_to_tell": 1}, "mean_difference": -0.0133, "mean_absolute_difference_as_percent_of_the_mean_size": 14.1, "mean_absolute_difference_in_changes_between_members_as_percent_of_their_mean_size": 43.9}, "optB88-vdW against rev-vdW-DF2": {"on_each_member's_sign": {"agree": 3, "disagree": 0}, "on_each_pair's_order": {"agree": 3, "disagree": 0}, "mean_difference": 0.107, "mean_absolute_difference_as_percent_of_the_mean_size": 20.5, "mean_absolute_difference_in_changes_between_members_as_percent_of_their_mean_size": 12.2}, "RPBE against rev-vdW-DF2": {"on_each_member's_sign": {"agree": 3, "disagree": 0}, "on_each_pair's_order": {"agree": 3, "disagree": 0}, "mean_difference": 0.0667, "mean_absolute_difference_as_percent_of_the_mean_size": 20.5, "mean_absolute_difference_in_changes_between_members_as_percent_of_their_mean_size": 51.2}}}, {"quantity": "the barrier, as the rise from the reactants to the highest of them, the top and the products, in eV", "methods_and_checks": ["Plane-wave PAW DFT. rev-vdW-DF2 made the structures and vibrations, from starts that learned potentials proposed, and r²SCAN+rVV10, optB88-vdW and RPBE are single points on those structures. optB88-vdW is close kin to rev-vdW-DF2, so their agreement shows little, and RPBE has no dispersion, so it binds large fragments too weakly. A star marks what is adsorbed. Each fragment is alone in its cell on a clean face, where a film that grows is crowded and rough. Energies are electronic, with no zero-point energy unless they say so. Against 15 barriers of small molecules on Ru, Rh, Ir and NiAl, derived from measurements (three are those of functionals that match molecular beams, one of them RPBE), the mean absolute error was 0.41 eV (46% of the mean size) in rev-vdW-DF2, 0.50 (55%) in r²SCAN+rVV10, 0.35 (39%) in optB88-vdW and 0.16 (18%) in RPBE. On average rev-vdW-DF2 put the 7 from the gas 0.56 eV (77%) too low, the 5 splittings on the surface 0.29 eV (31%) too low and the 3 recombinations 0.28 eV (22%) too high. In rev-vdW-DF2, 29 differences between them of over 0.2 eV (0.87 on average) were 58% off, and 86% had the right sign. So rev-vdW-DF2 missed our pass mark (0.2 eV and 25%, with differences under 50% off and 85% right in sign). RPBE met it. Trends between faces are barely tested. No measured case had a halogen, a precursor or a large ligand, or was on Mo or a silicide. In all 26 whole reactions that were checked against tabulated enthalpies (of metal halides, carbonyls and RuO₄), all four methods put the way from the gaseous precursor to the film too far uphill, by a mean 1.6 to 1.9 eV a molecule (47% to 57% of the mean size). Their spread doesn't show this error, and how it's shared among the steps is unknown."], "members": [{"member": "Ru(0001)", "note": "On the lowest proposed path DFT couldn't converge this step's saddle, so the barrier is only an estimate, which may be too high or too low. Ru(C2H4)Cl(CO)3* has a ligand that touches its Ru only by another atom than the usual C, which is 2.75 Å away. RuCl(CO)3* has a ligand that touches its Ru only by another atom than the usual C, which is 2.65 Å away.", "rev-vdW-DF2": 0.88, "r²SCAN+rVV10": 0.95, "optB88-vdW": 0.82, "RPBE": 0.63}, {"member": "RuAl(100)", "note": "Further bonds part past its top.", "rev-vdW-DF2": 0.72, "r²SCAN+rVV10": 0.97, "optB88-vdW": 0.74, "RPBE": 0.54}, {"member": "RuAl(110)", "note": "In DFT a rough band between a minimum of the reactants and one of the products showed no saddle above both, so the top is the highest minimum on it. Ru(C2H4)Cl(CO)3* has a ligand that touches its Ru only by another atom than the usual C, which is 2.60 Å away.", "rev-vdW-DF2": 1.1, "r²SCAN+rVV10": 1.26, "optB88-vdW": 1.08, "RPBE": 0.48}], "agreement": {"margin": 0.05, "all methods but RPBE": {"on_each_member's_sign": {"agree": 3, "disagree": 0}, "on_each_pair's_order": {"agree": 2, "disagree": 0, "too_close_to_tell": 1}}, "all methods": {"on_each_member's_sign": {"agree": 3, "disagree": 0}, "on_each_pair's_order": {"agree": 0, "disagree": 2, "too_close_to_tell": 1}}, "r²SCAN+rVV10 against rev-vdW-DF2": {"on_each_member's_sign": {"agree": 3, "disagree": 0}, "on_each_pair's_order": {"agree": 2, "disagree": 0, "too_close_to_tell": 1}, "mean_difference": 0.16, "mean_absolute_difference_as_percent_of_the_mean_size": 17.8, "mean_absolute_difference_in_changes_between_members_as_percent_of_their_mean_size": 47.4}, "optB88-vdW against rev-vdW-DF2": {"on_each_member's_sign": {"agree": 3, "disagree": 0}, "on_each_pair's_order": {"agree": 3, "disagree": 0}, "mean_difference": -0.02, "mean_absolute_difference_as_percent_of_the_mean_size": 3.7, "mean_absolute_difference_in_changes_between_members_as_percent_of_their_mean_size": 21.1}, "RPBE against rev-vdW-DF2": {"on_each_member's_sign": {"agree": 3, "disagree": 0}, "on_each_pair's_order": {"agree": 1, "disagree": 2}, "mean_difference": -0.35, "mean_absolute_difference_as_percent_of_the_mean_size": 38.9, "mean_absolute_difference_in_changes_between_members_as_percent_of_their_mean_size": 115.8}}}]}